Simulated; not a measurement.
{"material": "amorphous SiO₂/largely crystalline HfO₂ with an oxide layer of 75% La and 25% Hg", "family": "dipole layers between amorphous silica and largely crystalline hafnia", "design": {"dopant": "La", "codopant": "Hg", "share": 25}, "added_cations_1e14_per_cm2": {"Hg": 1.81, "La": 5.44}, "method": "Learned potentials made this structure. NEP89 quenched the two films, and PET-MAD relaxed them, and then, with every mass set to 25 u, melted the middle of the stack at 5000 K, held it at 3200 K for 4.5 ps, cooled it to 1400 K in 9 ps and then to 100 K, and relaxed it. r²SCAN at 500 eV (PAW, Γ point, dipole correction) then relaxed it for up to 12 steps, towards 0.12 eV/Å. Atoms tagged 0 stayed where the potentials put them, and those tagged 2 moved as one body. The undoped stacks' and crystalline oxides' values were calculated beforehand in the DFT code, with the same PAW files. A threshold shift is the vacuum step of a blank, which is the same stack with a layer of HfO₂, less this stack's.", "check_against_measurements": "This method missed its check: for six elements, differences between mean shifts were 0.32 V off, where 0.25 was allowed and predicting no change gives 0.44. That supports a large change's direction, and not its size. The other quantities are unchecked. No measured shift was compared for Hg.", "limits": "There is no silicon channel, gate metal or fixed charge, and the layer was put at the interface by hand. The potentials have no explicit long-range electrostatics. PET-MAD's energies favour large dipoles more than r²SCAN's do, so it probably exaggerates differences between layers. The slab's free faces can set its gap. The melt's height is fixed by an assumed volume for each oxide, which the added thickness mostly repeats.", "note": "This is one small glass. Its step scatters from glass to glass by 0.6 to 1.2 V, depending on the layer, so only the mean of many is a prediction. A state's shares are as the DFT code divides it among the atoms, and another division would give other shares.", "zero_of_the_shifts": "The blank only adds HfO₂ to HfO₂, which should shift nothing, yet its vacuum step lies 0.26 ± 0.05 V from that of the stack with no layer, for an unknown cause. So the zero of these shifts is unsure by about that much, and those from the blank were mostly more negative than the measured ones.", "threshold_shift_of_all_cells_V": {"mean": -0.756, "standard_error": 0.068, "cells": 102, "mean_from_the_stack_with_no_layer": -0.483}, "r2SCAN": {"vacuum_step_hafnia_less_silica_eV": -0.306, "slab_gap_eV": 3.449, "highest_filled_state_shares": {"O": 0.96, "Si": 0.0, "Hf": 0.04, "La": 0.0, "Hg": 0.0}, "lowest_empty_state_shares": {"O": 0.53, "Si": 0.04, "Hf": 0.02, "La": 0.15, "Hg": 0.27}, "threshold_shift_V": -1.279, "largest_force_left_eV_per_angstrom": 0.112, "dopants": {"Hg": {"effective_coordination_number": 2.13, "oxygen_bond_angstrom": 2.027, "share_of_its_oxygens_on_Si": 0.25, "share_of_its_oxygens_on_Hf": 0.0}, "La": {"effective_coordination_number": 5.44, "oxygen_bond_angstrom": 2.424, "share_of_its_oxygens_on_Si": 0.28, "share_of_its_oxygens_on_Hf": 0.64}}, "Si_O_Si_bridges": 44, "oxygens_on_one_Si": 8, "O_O_bonds": 0}, "structure_from_the_learned_potentials": {"cell_angstrom": [10.5, 10.5, 29.0], "elements": "O O Si O O O O Si O O O Si O O O Si O Si Si O O O O O O O Si O Si Si O O O Si O O Si O Si O Si O O O O Si O O Si O Si O O O O Si O O Si O O Si Si O O Si Si O Si Si O O O Hf O Hf O Hf Hf Hf Hf Hf O O O O O Hf O O O O O O O Hf O Hf O Hf O Hf O O Hf O Hf O Hf O O O Hf O O O O Hf O O O O O Hf O Hf Hf O O O Hf O Hf O O O O Hf O Hf O O O O O La O O La O La La O O La O La O O O O Hg Hg", "tags": "0111011001111001111101001101100101010000011001100000110001111011000011011112221212222212111212112221222111221211112221221212112112111111222221211111111111111111111", "positions_angstrom": [[8.967, 6.445, 8.058], [0.433, 9.162, 16.536], [1.339, 3.464, 11.956], [5.044, 6.74, 9.651], [9.405, 0.626, 7.944], [8.242, 5.755, 12.303], [9.147, 4.814, 10.104], [9.169, 3.607, 6.189], [5.308, 5.463, 5.23], [5.429, 2.234, 14.155], [10.118, 10.144, 12.479], [7.636, 7.211, 11.807], [4.402, 5.238, 11.769], [7.286, 8.563, 7.822], [1.901, 3.538, 7.471], [0.829, 0.328, 11.67], [8.559, 0.729, 10.289], [2.045, 4.338, 8.902], [9.645, 10.478, 9.361], [2.848, 9.438, 9.563], [4.008, 9.13, 7.311], [3.632, 4.691, 8.992], [6.119, 5.39, 7.663], [0.86, 5.498, 8.731], [4.742, 10.132, 11.22], [7.588, 0.56, 12.6], [3.455, 10.267, 8.306], [8.224, 3.031, 11.798], [3.351, 9.295, 11.087], [6.698, 5.622, 6.111], [3.082, 10.198, 5.149], [0.556, 0.273, 10.086], [2.336, 0.606, 7.482], [8.652, 9.961, 13.132], [7.866, 4.524, 5.764], [0.98, 1.858, 12.151], [9.377, 0.523, 6.317], [7.292, 7.122, 5.755], [1.704, 3.716, 5.868], [3.676, 7.601, 5.015], [1.979, 0.696, 5.887], [2.208, 10.017, 12.041], [3.55, 7.77, 11.555], [3.804, 6.419, 7.195], [4.608, 0.813, 8.829], [0.448, 2.997, 19.29], [6.232, 1.822, 10.66], [8.884, 2.026, 5.865], [8.414, 7.812, 8.732], [9.402, 3.874, 7.774], [4.685, 5.792, 8.386], [0.396, 0.261, 5.74], [1.665, 3.693, 10.365], [2.291, 3.742, 13.239], [2.661, 4.949, 5.305], [9.754, 5.168, 8.679], [0.123, 4.007, 5.507], [10.467, 4.313, 12.31], [7.661, 1.566, 11.323], [6.055, 7.247, 12.092], [7.865, 7.442, 10.235], [7.172, 8.71, 6.188], [9.005, 4.458, 11.646], [3.71, 1.975, 11.296], [8.358, 9.813, 5.819], [4.127, 9.036, 5.694], [3.829, 6.07, 5.612], [2.122, 2.226, 5.312], [4.756, 6.698, 11.264], [4.771, 1.137, 10.468], [5.762, 9.239, 5.522], [9.572, 8.878, 9.124], [1.72, 3.646, 18.437], [7.458, 3.182, 18.452], [3.943, 4.355, 20.263], [3.867, 9.378, 22.45], [0.366, 5.497, 23.93], [2.114, 1.542, 23.554], [4.014, 8.304, 18.615], [7.362, 4.134, 22.46], [5.676, 5.681, 19.86], [2.115, 6.794, 23.558], [9.105, 5.544, 21.978], [7.367, 7.942, 23.985], [9.103, 0.294, 21.967], [0.365, 7.94, 23.981], [3.904, 0.999, 16.28], [0.365, 4.131, 22.455], [7.411, 9.698, 20.317], [7.38, 1.72, 19.907], [7.774, 2.2, 16.633], [5.618, 8.264, 22.169], [2.105, 9.078, 18.503], [2.114, 5.543, 21.975], [0.528, 6.659, 19.687], [0.709, 7.583, 17.854], [7.362, 2.689, 23.983], [7.364, 9.38, 22.45], [9.111, 3.018, 22.166], [9.067, 5.856, 19.761], [9.114, 8.264, 22.166], [0.364, 9.379, 22.452], [7.359, 0.247, 23.924], [0.204, 4.263, 20.302], [7.398, 8.532, 18.564], [8.672, 10.229, 18.126], [9.11, 1.543, 23.552], [5.613, 3.017, 22.169], [3.58, 2.384, 17.77], [5.616, 5.546, 21.977], [7.378, 6.962, 19.998], [3.882, 9.604, 20.309], [2.047, 0.184, 19.857], [8.794, 4.731, 18.187], [3.866, 0.244, 23.923], [2.116, 3.014, 22.164], [0.365, 2.687, 23.976], [9.145, 0.555, 19.885], [5.612, 0.294, 21.965], [3.865, 7.939, 23.981], [7.352, 4.394, 20.329], [2.115, 8.264, 22.166], [5.581, 1.961, 18.119], [5.616, 6.793, 23.563], [7.349, 5.797, 15.39], [2.347, 10.046, 16.485], [5.613, 1.54, 23.553], [0.317, 6.465, 16.192], [3.863, 6.861, 20.06], [0.357, 0.246, 23.923], [5.563, 0.674, 19.856], [5.651, 7.125, 18.235], [2.319, 5.512, 19.768], [7.085, 8.64, 16.508], [1.849, 1.051, 17.848], [5.578, 9.776, 18.397], [7.362, 5.497, 23.94], [9.114, 6.794, 23.562], [3.862, 2.686, 23.983], [3.865, 4.131, 22.457], [2.112, 0.292, 21.97], [3.66, 3.938, 16.445], [3.865, 5.496, 23.932], [9.13, 7.475, 18.14], [8.278, 8.365, 12.807], [9.943, 1.012, 16.343], [3.673, 1.542, 19.689], [2.506, 6.423, 17.918], [8.842, 7.744, 15.541], [9.617, 2.332, 18.569], [3.238, 1.527, 13.667], [1.598, 4.668, 15.722], [1.586, 0.533, 14.942], [0.679, 1.705, 20.235], [5.32, 5.84, 16.358], [8.662, 10.112, 14.726], [6.251, 0.543, 16.186], [0.237, 9.716, 20.307], [5.945, 4.583, 18.122], [10.419, 3.191, 15.582], [3.74, 8.595, 16.525], [8.732, 4.331, 15.543], [5.191, 3.828, 12.948]]}, "structure_after_r2SCAN": {"cell_angstrom": [10.5, 10.5, 29.0], "elements": "O O Si O O O O Si O O O Si O O O Si O Si Si O O O O O O O Si O Si Si O O O Si O O Si O Si O Si O O O O Si O O Si O Si O O O O Si O O Si O O Si Si O O Si Si O Si Si O O O Hf O Hf O Hf Hf Hf Hf Hf O O O O O Hf O O O O O O O Hf O Hf O Hf O Hf O O Hf O Hf O Hf O O O Hf O O O O Hf O O O O O Hf O Hf Hf O O O Hf O Hf O O O O Hf O Hf O O O O O La O O La O La La O O La O La O O O O Hg Hg", "tags": "0111011001111001111101001101100101010000011001100000110001111011000011011112221212222212111212112221222111221211112221221212112112111111222221211111111111111111111", "positions_angstrom": [[8.967, 6.445, 8.058], [0.461, 8.752, 16.255], [1.336, 3.416, 11.929], [5.03, 6.75, 9.638], [9.405, 0.626, 7.944], [8.207, 5.674, 12.251], [9.141, 4.767, 10.087], [9.169, 3.607, 6.189], [5.308, 5.463, 5.23], [5.508, 2.113, 13.874], [10.135, 10.09, 12.428], [7.618, 7.115, 11.726], [4.37, 5.248, 11.761], [7.286, 8.563, 7.822], [1.901, 3.538, 7.471], [0.854, 0.299, 11.654], [8.577, 0.716, 10.273], [2.041, 4.333, 8.902], [9.666, 10.474, 9.358], [2.856, 9.409, 9.54], [4.008, 9.13, 7.311], [3.629, 4.694, 8.987], [6.119, 5.39, 7.663], [0.86, 5.498, 8.731], [4.766, 10.085, 11.184], [7.598, 0.435, 12.551], [3.455, 10.267, 8.306], [8.237, 2.961, 11.794], [3.36, 9.278, 11.064], [6.698, 5.622, 6.111], [3.082, 10.198, 5.149], [0.583, 0.26, 10.062], [2.336, 0.606, 7.482], [8.669, 9.821, 13.034], [7.866, 4.524, 5.764], [0.965, 1.825, 12.132], [9.377, 0.523, 6.317], [7.292, 7.122, 5.755], [1.704, 3.716, 5.868], [3.676, 7.601, 5.015], [1.979, 0.696, 5.887], [2.224, 9.987, 12.006], [3.548, 7.759, 11.55], [3.804, 6.419, 7.195], [4.608, 0.813, 8.829], [0.46, 2.491, 19.014], [6.246, 1.772, 10.646], [8.884, 2.026, 5.865], [8.414, 7.812, 8.732], [9.402, 3.874, 7.774], [4.685, 5.792, 8.386], [0.396, 0.261, 5.74], [1.658, 3.654, 10.337], [2.307, 3.713, 13.18], [2.661, 4.949, 5.305], [9.754, 5.168, 8.679], [0.123, 4.007, 5.507], [10.468, 4.276, 12.28], [7.663, 1.503, 11.325], [6.056, 7.228, 12.059], [7.807, 7.357, 10.163], [7.172, 8.71, 6.188], [9.003, 4.387, 11.623], [3.699, 1.926, 11.27], [8.358, 9.813, 5.819], [4.127, 9.036, 5.694], [3.829, 6.07, 5.612], [2.122, 2.226, 5.312], [4.745, 6.691, 11.249], [4.78, 1.103, 10.468], [5.762, 9.239, 5.522], [9.564, 8.868, 9.151], [1.727, 3.125, 18.151], [7.46, 2.7, 18.177], [3.934, 3.851, 19.938], [3.868, 8.863, 22.138], [0.366, 4.982, 23.618], [2.115, 1.027, 23.242], [4.042, 7.819, 18.308], [7.363, 3.619, 22.148], [5.667, 5.177, 19.551], [2.116, 6.279, 23.246], [9.106, 5.029, 21.667], [7.368, 7.427, 23.673], [9.103, -0.221, 21.655], [0.365, 7.425, 23.669], [3.985, 0.501, 15.993], [0.365, 3.616, 22.144], [7.417, 9.198, 20.014], [7.394, 1.231, 19.639], [7.793, 1.78, 16.356], [5.618, 7.749, 21.858], [2.14, 8.587, 18.193], [2.114, 5.028, 21.663], [0.523, 6.172, 19.401], [0.69, 7.164, 17.598], [7.363, 2.174, 23.671], [7.365, 8.865, 22.138], [9.112, 2.503, 21.855], [9.063, 5.376, 19.464], [9.114, 7.749, 21.854], [0.364, 8.864, 22.14], [7.36, -0.268, 23.613], [0.204, 3.766, 19.996], [7.392, 8.022, 18.28], [8.609, 9.778, 17.805], [9.111, 1.028, 23.241], [5.614, 2.502, 21.857], [3.616, 1.887, 17.501], [5.617, 5.031, 21.665], [7.367, 6.466, 19.706], [3.892, 9.094, 20.006], [2.065, -0.318, 19.556], [8.784, 4.269, 17.88], [3.867, -0.271, 23.611], [2.117, 2.5, 21.852], [0.366, 2.172, 23.664], [9.132, 0.052, 19.58], [5.612, -0.22, 21.653], [3.866, 7.424, 23.669], [7.351, 3.904, 20.02], [2.116, 7.749, 21.854], [5.61, 1.472, 17.864], [5.617, 6.278, 23.251], [7.321, 5.355, 15.086], [2.392, 9.558, 16.166], [5.613, 1.025, 23.241], [0.261, 6.123, 15.903], [3.836, 6.357, 19.718], [0.357, -0.268, 23.611], [5.581, 0.181, 19.576], [5.654, 6.62, 17.942], [2.3, 5.01, 19.466], [7.064, 8.135, 16.224], [1.907, 0.547, 17.55], [5.588, 9.282, 18.112], [7.362, 4.982, 23.629], [9.114, 6.28, 23.25], [3.862, 2.172, 23.671], [3.866, 3.616, 22.145], [2.112, -0.223, 21.658], [3.625, 3.362, 16.083], [3.865, 4.982, 23.62], [9.131, 7.027, 17.866], [8.357, 8.248, 12.634], [10.029, 0.618, 16.105], [3.689, 1.035, 19.414], [2.418, 5.883, 17.585], [8.839, 7.321, 15.238], [9.622, 1.85, 18.299], [3.278, 1.506, 13.725], [1.544, 4.318, 15.592], [1.637, 0.161, 14.703], [0.704, 1.199, 19.946], [5.299, 5.334, 16.038], [8.614, 9.816, 14.625], [6.365, 0.018, 15.995], [0.237, 9.203, 19.955], [5.909, 4.068, 17.828], [10.422, 2.78, 15.274], [3.747, 8.058, 16.224], [8.702, 3.877, 15.246], [5.214, 3.731, 12.75]]}, "run_times": ["melt and quench of 2 cells with the learned potential PET-MAD, 64 runs (163 atoms): 2,840 to 6,545 s each on 4 vCPUs (AMD EPYC, Intel Xeon).", "r²SCAN relaxation, 112 runs (163 atoms): 130 to 1,193 s each on 16 vCPUs (AMD EPYC, Intel Xeon).", "HSE06 single point, 4 runs (163 atoms): 837 to 1,008 s each on 16 vCPUs (Intel Xeon)."]}